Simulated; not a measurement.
{"property": "capture of carriers at a defect's level", "host": "silicon", "formula": "Si", "space_group": "Fd-3m", "defect": "In on a site of Si next to S on a site of Si", "symbol": "In_Si–S_Si", "level": "(+1/0)", "series": ["Capture at the levels of In_Si–S_Si in silicon", "Capture at the (+1/0) level of In_Si in silicon, alone and with a neighbouring defect", "Capture at the (+1/0) level of S_Si in silicon, alone and with a neighbouring defect"], "method": "Every value is calculated by DFT, and not measured, in our plane-wave PAW DFT code. Each is under its method's name: the screened hybrid HSE06; DD-r²SCAN, which is r²SCAN with a share of 1/ε∞ = 0.089 of unscreened exact exchange; the middle-range hybrid HISS; or plain r²SCAN, whose gap is too narrow. The cell has 216 sites, on r²SCAN's lattice, with a shifted 2×2×2 k-mesh and smooth cutoffs centred on 300 eV (HSE06 and HISS) and 360 eV (DD-r²SCAN and r²SCAN). Each charge's start came from a search of many sites, shapes and spins in r²SCAN and HSE06, on an earlier build. HSE06 relaxed those starts. To find two states that a downhill path joins, one charge's structure is then given the other charge and relaxed. Each method relaxed both states at those spins, and followed each along the line through the minima, with closed shells kept unpolarised. Lower electronic states were searched for at both minima's structures, and not at the other points. The points take a looser SCF tolerance than the default, which moved a test's energy by under 0.2 meV. Where the carrier leaves its orbital on the defect, the difference of the two curves is extended as a straight line. Levels have Kumagai and Oba's correction (Phys. Rev. B 89, 195205), and count from that method's own band edges. Cross-sections follow Alkauskas, Yan and Van de Walle (Phys. Rev. B 90, 075202), on each method's anharmonic curves. All take HSE06's electron–phonon coupling with the bands within 26 meV of the edge, uncorrected for the cell's charge, and a point charge's Sommerfeld factor at HSE06's harmonic mean mass. That analysis is by our own code. There is no spin–orbit coupling, dispersion term, vibrational entropy or narrowing of the gap by vibrations.", "lab_check": {"result": "This kind missed most of the marks that were set before it was compared with measurements. Only its levels passed. The figures are HSE06's, mostly for Si, Ge and GaN, and no gate oxide or silicon nitride was checked.", "levels": "Passed in HSE06 and DD-r²SCAN, and missed in the other two. 55 of 57 were found, and missed by 0.13 eV on average (10% of the gap), and by up to 0.67. DD-r²SCAN's missed by 0.13, HISS's by 0.18 and r²SCAN's by 0.28. Differences within a host missed by 0.14 eV, which is 90% of their mean size, though those over 0.2 eV had the right sign in 93% of pairs. The only three in oxides (Ga₂O₃ and ZnO) were all about 0.4 eV too shallow (34 to 71% of their depth). HSE06's gaps of GaN and AlN are 8% too narrow, and the other hybrids' 5 to 16% too wide. Oxides' gaps may be further off.", "relaxation_energies": "Missed. 20 were too large by 0.17 eV on average (53% of the measured mean), as an offset and not a factor, and the other hybrids' were larger still. In GaN about 0.07 eV of that comes from how the measured ones are defined. Changes within a host were good to 28%, and those over 0.1 eV had the right sign in 96% of pairs. Ten phonon energies were 37% too low, largely as they leave out the ions beyond the cell.", "light": "Missed. All 16 energies were too low, by 0.45 eV on average (17%; DD-r²SCAN's missed by 12% and HISS's by 11%) and by up to 1.3 in ZnO, though changes over 0.2 eV within a host all had the right sign. Ten widths in GaN were within 11% on average, but their order was unreliable.", "cross_sections": "Missed badly. 30 of 44 got a value. The 16 that release under three times their relaxation energy were off by a median factor of 10, and by up to 10⁵. The other 14 were off by a median factor of about 6,000, and by up to 10¹⁰ or more, nearly all too low, as were all 7 at attractive centres.", "barriers": "Missed. The cross-sections' own had a value for only 11, which missed by 0.02 eV on average, or as much as their size. Of the 16 classical barriers on the curves, 8 were under 0.1 eV, and the rest were 0.12 to 2.3 eV. So a high barrier or a small cross-section here doesn't show that the real capture is slow."}, "known_error": "A random sample, of 69 levels of 25 defects, was repeated in HSE06 in a cell about twice as large, at one k-point. In gaps over 2 eV the levels moved by 0.3% of the gap on average, the relaxation energies by 1.5% of their mean and the barriers by 5% of theirs. In narrower gaps those were 1.3%, 7% and 27%, the last mostly in a few cases. Cross-sections typically moved under twofold, but at worst by over 10⁵ (in Ge). By the later, fuller set of those repeats, about one in nine distances between the minima, and one in seven Huang–Rhys factors, moved by 10% or more. Searching 26 crossings in all coordinates changed their barriers by about 20% of their mean, and lowered 5 by over 0.1 eV. In a small cell, VASP's HSE06 repeated 172 sums of the two relaxation energies to 0.3% of their mean in the wider gaps, and to 0.5% in the narrower. In one more it ended in another electronic state, and was 55% higher. A barrier that rests on an extended curve is rough. Searching 61 defects again, with three times the random moves, found a lower state at 7 of their 183 stable charges (4%).", "definitions": "Q is the mass-weighted distance along the straight line from the higher charge's minimum (x = 0) to the lower's (x = 1). A charge's relaxation energy is its energy at the other's structure above its own minimum. Its phonon energy is from the cell's curvature along Q about that minimum, and its Huang–Rhys factor counts the phonons in its relaxation. A barrier on the curves is the least classical energy at which the two states meet, with the carrier at its band's edge. Tunnelling or a crossing off the line can make a real activation energy far lower, and a repulsive centre's field adds to it. Marcus's is (released − λ)²/4λ, for the mean relaxation energy λ, where the two are within twofold. A capture is inverted if it releases more than the final charge's relaxation energy. Light's energies are vertical ones, between the level and that band's edge. They're given where they lie in the gap and both charges keep the carrier on the defect, and don't show that it glows. A width is at half height, for a Gaussian. It takes one vibration along the line for all those in the cell, and so is narrower than they would give wherever soft and stiff ones both take part. A cross-section is for direct capture by many phonons alone, into one final structure, and is the coefficient over √(3kT/m), with the density-of-states mass. It leaves out capture through excited or hydrogen-like states, other vibrations, Auger capture and light, so a real one can be far larger. The carrier is taken to be in its band, though many oxides trap holes by themselves. A host's atom between the sites, with an empty site beside it, has sometimes just swung aside by about 1 Å, with its bonds whole. A small v is a vacancy.", "band_gap_eV": {"HSE06": 1.14, "DD-r²SCAN": 1.15, "HISS": 1.42, "r²SCAN": 0.77}, "level_above_valence_band_eV": {"HSE06": 0.95, "DD-r²SCAN": 0.88, "HISS": 1.24, "r²SCAN": 0.62}, "distance_between_the_minima_u½Å": {"HSE06": 1.13, "DD-r²SCAN": 1.18, "HISS": 1.08, "r²SCAN": 1.04}, "longest_move_of_an_atom_Å": {"HSE06": 0.08, "DD-r²SCAN": 0.08, "HISS": 0.08, "r²SCAN": 0.07}, "states": [{"charge": 1, "net_spin_μB": 0, "structure_in_HSE06": "One S lies on a 4-fold site of Si, with 3 Si at 2.35 Å and 1 In at 2.73 Å. One In lies on a 4-fold site of Si, with 3 Si at 2.51 Å and 1 S at 2.73 Å. Those two atoms are 2.73 Å apart.", "relaxation_energy_eV": {"HSE06": 0.05, "DD-r²SCAN": 0.05, "HISS": 0.05, "r²SCAN": 0.04}, "phonon_energy_meV": {"HSE06": 18, "DD-r²SCAN": 18, "HISS": 19, "r²SCAN": 18}, "Huang_Rhys_factor": {"HSE06": 2.7, "DD-r²SCAN": 3.0, "HISS": 2.7, "r²SCAN": 2.4}}, {"charge": 0, "net_spin_μB": 1, "structure_in_HSE06": "One S lies on a 4-fold site of Si, with 3 Si at 2.38 Å and 1 In at 2.68 Å. One In lies on a 4-fold site of Si, with 3 Si at 2.51 Å and 1 S at 2.68 Å. Those two atoms are 2.68 Å apart.", "relaxation_energy_eV": {"HSE06": 0.04, "DD-r²SCAN": 0.05, "HISS": 0.05, "r²SCAN": 0.04}, "phonon_energy_meV": {"HSE06": 17, "DD-r²SCAN": 17, "HISS": 18, "r²SCAN": 17}, "Huang_Rhys_factor": {"HSE06": 2.5, "DD-r²SCAN": 2.8, "HISS": 2.5, "r²SCAN": 2.2}}], "electron_capture": {"reaction": "In_Si–S_Si(+1) + e⁻ → In_Si–S_Si(0)", "centre": "attractive", "energy_released_eV": {"HSE06": 0.18, "DD-r²SCAN": 0.26, "HISS": 0.18, "r²SCAN": 0.15}, "barrier_rests_on_an_extended_curve_in": "HSE06, DD-r²SCAN, HISS and r²SCAN", "barrier_on_the_curves_eV": {"HSE06": 0.13, "DD-r²SCAN": "0.3 to 0.5, by where the extension begins", "HISS": 0.12, "r²SCAN": 0.11}, "Marcus's_barrier_eV": {"HSE06": 0.1, "DD-r²SCAN": 0.22, "HISS": 0.09, "r²SCAN": 0.08}, "emitted_light_eV": {"HSE06": 0.14, "DD-r²SCAN": 0.22, "HISS": 0.14, "r²SCAN": 0.12}, "its_width_at_0_K_eV": {"HSE06": 0.06, "DD-r²SCAN": 0.07, "HISS": 0.06, "r²SCAN": 0.06}, "absorbed_light_that_frees_the_carrier_eV": {"HSE06": 0.23, "DD-r²SCAN": 0.32, "HISS": 0.23, "r²SCAN": 0.2}, "doubts_on_the_cross_section": "In HSE06 the capture releases over three times its relaxation energy, where one vibration gives far too little, and other routes usually take over. An attractive centre often captures much faster through its hydrogen-like states.", "direct_multiphonon_cross_section_at_300_K_cm²": {"HSE06": 5.9e-15, "HISS": 6.9e-15, "r²SCAN": 1.1e-14}, "its_range_among_the_hybrids_in_decades": 0.1, "in_HSE06": {"coupling_eV_per_u½Å": 0.033, "coupling_taken_at": "In_Si–S_Si(+1)", "Sommerfeld_factor_at_300_K": 7.4, "coefficient_at_300_K_cm³_per_s": 1.2e-07, "cross_section_cm²": {"150 K": 2e-15, "450 K": 1e-14}, "its_activation_energy_near_300_K_eV": 0.04}}, "hole_capture": {"reaction": "In_Si–S_Si(0) + h⁺ → In_Si–S_Si(+1)", "centre": "neutral", "energy_released_eV": {"HSE06": 0.95, "DD-r²SCAN": 0.88, "HISS": 1.24, "r²SCAN": 0.62}, "barrier_on_the_curves_eV": {"HSE06": "over 2.5", "DD-r²SCAN": "over 2.5", "HISS": "over 2.5", "r²SCAN": 1.74}, "Marcus's_barrier_eV": {"HSE06": "over 2.5", "DD-r²SCAN": "over 2.5", "HISS": "over 2.5", "r²SCAN": 2.06}, "emitted_light_eV": {"HSE06": 0.91, "DD-r²SCAN": 0.83, "HISS": 1.19, "r²SCAN": 0.58}, "its_width_at_0_K_eV": {"HSE06": 0.07, "DD-r²SCAN": 0.08, "HISS": 0.08, "r²SCAN": 0.07}, "absorbed_light_that_frees_the_carrier_eV": {"HSE06": 1.0, "DD-r²SCAN": 0.93, "HISS": 1.28, "r²SCAN": 0.66}, "doubts_on_the_cross_section": "In HSE06 the capture releases over three times its relaxation energy, where one vibration gives far too little, and other routes usually take over.", "direct_multiphonon_cross_section_at_300_K_cm²": {"HSE06": "under 1e-24", "DD-r²SCAN": "under 1e-24", "HISS": "under 1e-24", "r²SCAN": "under 1e-24"}, "in_HSE06": {"coupling_eV_per_u½Å": 0.0016, "coupling_taken_at": "In_Si–S_Si(+1)", "Sommerfeld_factor_at_300_K": 1.0}}, "agreement_between_methods": {"the_level_lies": {"in the gap's upper half": "HSE06, DD-r²SCAN, HISS and r²SCAN"}, "the_lower_barrier_on_the_curves_is": {"the electron's": "HSE06, HISS and r²SCAN"}, "the_electron's_capture_is": {"inverted": "HSE06, DD-r²SCAN, HISS and r²SCAN"}, "the_hole's_capture_is": {"inverted": "HSE06, DD-r²SCAN, HISS and r²SCAN"}, "range_of_λ_among_the_hybrids_as_percent_of_its_mean": 12}, "atoms_in_HSE06": {"orbital_that_takes_the_carrier": "By Löwdin's projections at x = 0.5 and one k-point, which can make like atoms differ, it has 13% on Si3 (mostly p), 13% on Si1 (mostly p), 10% on Si2 (mostly p) and 9% on S1 (mostly s), and 20% on the half of the atoms that is furthest from the defect.", "bonds_and_near_distances_that_change_most_Å_from_+1_to_0": ["S1–In1 2.728 → 2.680", "Si3–S1 2.350 → 2.385", "Si2–S1 2.350 → 2.382", "Si1–S1 2.350 → 2.380", "Si3–Si8 2.374 → 2.351", "Si7–Si2 2.374 → 2.351"], "columns": "atom | place at x = 0, in Å from the defect's middle | move to x = 1, in Å | moments at x = 0 and 1, in μB", "nearest_atoms": ["S1 | -0.79 -0.79 0.79 | -0.02 -0.02 0.02 | 0.00 0.06", "In1 | 0.79 0.79 -0.79 | -0.05 -0.05 0.05 | 0.00 0.02", "Si1 | -2.07 -2.07 -0.70 | -0.01 -0.01 -0.04 | 0.00 0.10", "Si2 | 0.70 -2.07 2.07 | 0.04 -0.01 0.01 | 0.00 0.10", "Si3 | -2.07 0.70 2.07 | -0.01 0.05 0.01 | 0.00 0.11", "Si4 | 2.16 -0.80 -2.16 | -0.01 0.00 0.01 | 0.00 0.00", "Si5 | 2.16 2.16 0.80 | -0.01 -0.01 0.00 | 0.00 0.00", "Si6 | -0.80 2.16 -2.16 | 0.00 -0.01 0.01 | 0.00 0.00", "Si7 | 2.06 -3.37 0.62 | 0.01 -0.01 0.01 | 0.00 0.02", "Si8 | -3.37 2.06 0.62 | -0.01 0.01 0.01 | 0.00 0.02"]}, "curves_in_HSE06": {"columns": "x | Q in u½Å | the cell's energy in eV above its own minimum, of In_Si–S_Si(+1) | of In_Si–S_Si(0). Brackets mark a point that the curve leaves out, as one charge's electrons are changing their state there or before it, and a dash one that wasn't obtained.", "points": ["-7.14 | -8.07 | 2.599 | –", "-5.26 | -5.94 | 1.402 | –", "-3.46 | -3.91 | 0.603 | (0.818)", "-1.68 | -1.89 | 0.141 | (0.299)", "0.00 | 0.00 | 0.000 | 0.043", "0.25 | 0.28 | 0.003 | 0.025", "0.50 | 0.56 | 0.012 | 0.011", "0.75 | 0.85 | 0.028 | 0.003", "1.00 | 1.13 | 0.049 | 0.000", "2.78 | 3.14 | 0.381 | 0.146", "4.59 | 5.19 | 1.039 | 0.611", "6.38 | 7.21 | 2.012 | 1.410", "8.22 | 9.29 | 3.370 | 2.610"]}, "host_crystal": {"primitive_cell_Å": ["0.0000 2.7221 -2.7221", "-2.7221 -2.7221 0.0000", "0.0000 2.7221 2.7221"], "supercell_matrix": [[-3, -6, -3], [-3, 0, 3], [-3, 0, -3]], "nearest_image_Å": 16.3, "means_over_directions_in_HSE06": {"optical_permittivity": 11.22, "static_permittivity": 11.2}, "masses_of_one_band_and_valley_in_HSE06": {"electron": {"density_of_states": 0.32, "harmonic_mean": 0.26}, "hole": {"density_of_states": 0.57, "harmonic_mean": 0.22}}}, "run_times": ["HSE06 relaxation and search for lower electronic states in our DFT code, 3 runs (216 atoms): 26 to 40 s each on one H100.", "HSE06 in our DFT code: both charges' relaxations, the points of both curves, and the searches for lower electronic states (216 atoms): 257 s on one H100.", "HSE06 relaxation of the perfect supercell, and band edges in the primitive cell, in our DFT code (216 atoms): 23 s on one H200.", "HSE06 electron–phonon couplings with the band edges in our DFT code (216 atoms): 230 s on one H100.", "DD-r²SCAN in our DFT code: both charges' relaxations, the points of both curves, and the searches for lower electronic states (216 atoms): 403 s on one H100.", "DD-r²SCAN relaxation of the perfect supercell, and band edges in the primitive cell, in our DFT code (216 atoms): 19 s on one H200.", "HISS in our DFT code: both charges' relaxations, the points of both curves, and the searches for lower electronic states (216 atoms): 283 s on one H100.", "HISS relaxation of the perfect supercell, and band edges in the primitive cell, in our DFT code (216 atoms): 29 s on one H100.", "r²SCAN in our DFT code: both charges' relaxations, the points of both curves, and the searches for lower electronic states (216 atoms): 2,491 s on 32 vCPUs (AMD EPYC 9755).", "r²SCAN relaxation of the perfect supercell, and band edges in the primitive cell, in our DFT code (216 atoms): 34 s on 32 vCPUs (AMD EPYC)."]}